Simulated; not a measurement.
{"series": "Al(CH3)3Br*, on the clean faces of conductors", "what_changes": "the face", "about": "These values are gathered from the members' own records, and the series may have further members that aren't given here. A pair of members is compared in the methods that have both. The methods disagree on it if two put it in opposite orders, each by more than any stated margin, and it's otherwise too close to tell if one is within that margin. Signs are counted likewise. A percentage is null where the mean size is within the margin. Agreement between methods doesn't show that they're right.", "quantities": [{"quantity": "the energy of Al(solid) + HBr(g) + 3 CH4(g) → Al(CH3)3Br* + 2 H2(g), in eV", "methods_and_checks": ["Plane-wave PAW DFT. rev-vdW-DF2 made the structures and vibrations, from starts that learned potentials proposed, and r²SCAN+rVV10, optB88-vdW and RPBE are single points on those structures. optB88-vdW is close kin to rev-vdW-DF2, so their agreement shows little, and RPBE has no dispersion, so it binds large fragments too weakly. A star marks what is adsorbed. Each fragment is alone in its cell on a clean face, where a film that grows is crowded and rough. Energies are electronic, with no zero-point energy unless they say so. Against 9 binding energies of H, O and small molecules on Ru, Rh and Ir, derived from measurements, the mean absolute error was 0.33 eV (29% of the mean size) in rev-vdW-DF2, 0.49 (43%) in r²SCAN+rVV10, 0.33 (29%) in optB88-vdW and 0.29 (25%) in RPBE. In rev-vdW-DF2, all of them were too strong. RPBE's error is mostly that of NH₃ and two alkanes, which it binds too weakly or not at all. In rev-vdW-DF2, 7 differences between them of over 0.2 eV (0.61 on average) were 25% off, and 100% had the right sign. So rev-vdW-DF2 missed our pass mark (0.2 eV and 25%, with differences under 50% off and 85% right in sign). Trends between faces are barely tested. No measured case had a halogen, a precursor or a large ligand, or was on Mo or a compound. In all 26 whole reactions that were checked against tabulated enthalpies (of metal halides, carbonyls and RuO₄), all four methods put the way from the gaseous precursor to the film too far uphill, by a mean 1.6 to 1.9 eV a molecule (47% to 57% of the mean size). Their spread doesn't show this error, and how it's shared among the steps is unknown."], "members": [{"member": "Al₃Sc(111)", "rev-vdW-DF2": -0.53, "r²SCAN+rVV10": -0.46, "optB88-vdW": -0.86, "RPBE": 0.72}, {"member": "Al₃Ta(110)", "rev-vdW-DF2": -0.45, "r²SCAN+rVV10": -0.37, "optB88-vdW": -0.8, "RPBE": 0.61}, {"member": "Al₃Ti(110)", "rev-vdW-DF2": -0.15, "r²SCAN+rVV10": -0.07, "optB88-vdW": -0.51, "RPBE": 0.9}, {"member": "D0₂₃-ZrAl₃(110)", "rev-vdW-DF2": -0.43, "r²SCAN+rVV10": -0.36, "optB88-vdW": -0.76, "RPBE": 0.56}, {"member": "Mo(110)", "note": "It has a pose 1.26 eV lower in rev-vdW-DF2 that counts as broken, though its Al–C distance is only 2.76 Å, so its energy depends on where a bond is taken to end. In DFT 1 of its 6 starts didn't stay whole, and the lowest of those became Al(CH3)2Br* + CH3*, so this minimum may be a high and short-lived one, whose energy is no guide to how strongly the face binds it.", "rev-vdW-DF2": -0.98, "r²SCAN+rVV10": -1.13, "optB88-vdW": -1.26, "RPBE": 0.43}, {"member": "Mo(111)", "note": "In DFT 1 of its 3 starts didn't stay whole, and the lowest of those became Al(CH3)2* + CH3* + Br*, so this minimum may be a high and short-lived one, whose energy is no guide to how strongly the face binds it.", "rev-vdW-DF2": -1.42, "r²SCAN+rVV10": -1.72, "optB88-vdW": -1.72, "RPBE": 0.01}, {"member": "Mo(321)", "note": "In DFT 2 of its 3 starts didn't stay whole, and the lowest of those became Al(CH3)* + 2 CH3* + Br*, so this minimum may be a high and short-lived one, whose energy is no guide to how strongly the face binds it.", "rev-vdW-DF2": -1.53, "r²SCAN+rVV10": -1.82, "optB88-vdW": -1.82, "RPBE": -0.02}, {"member": "γ-TiAl(110)", "rev-vdW-DF2": -0.13, "r²SCAN+rVV10": -0.08, "optB88-vdW": -0.48, "RPBE": 0.84}], "agreement": {"margin": 0.05, "all methods but RPBE": {"on_each_member's_sign": {"agree": 8, "disagree": 0}, "on_each_pair's_order": {"agree": 26, "disagree": 0, "too_close_to_tell": 2}}, "all methods": {"on_each_member's_sign": {"agree": 0, "disagree": 6, "too_close_to_tell": 2}, "on_each_pair's_order": {"agree": 23, "disagree": 2, "too_close_to_tell": 3}}, "r²SCAN+rVV10 against rev-vdW-DF2": {"on_each_member's_sign": {"agree": 8, "disagree": 0}, "on_each_pair's_order": {"agree": 26, "disagree": 0, "too_close_to_tell": 2}, "mean_difference": -0.0487, "mean_absolute_difference_as_percent_of_the_mean_size": 19.4, "mean_absolute_difference_in_changes_between_members_as_percent_of_their_mean_size": 29.0}, "optB88-vdW against rev-vdW-DF2": {"on_each_member's_sign": {"agree": 8, "disagree": 0}, "on_each_pair's_order": {"agree": 26, "disagree": 0, "too_close_to_tell": 2}, "mean_difference": -0.324, "mean_absolute_difference_as_percent_of_the_mean_size": 46.1, "mean_absolute_difference_in_changes_between_members_as_percent_of_their_mean_size": 5.6}, "RPBE against rev-vdW-DF2": {"on_each_member's_sign": {"agree": 0, "disagree": 6, "too_close_to_tell": 2}, "on_each_pair's_order": {"agree": 23, "disagree": 2, "too_close_to_tell": 3}, "mean_difference": 1.21, "mean_absolute_difference_as_percent_of_the_mean_size": 172.1, "mean_absolute_difference_in_changes_between_members_as_percent_of_their_mean_size": 40.5}}}]}